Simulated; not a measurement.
{"formula": "LaNiPdSnSb", "space_group": "P4/nmm", "property": "orbital make-up of the electronic states", "method": {"name": "r²SCAN, with Löwdin's projections of the states", "program": "our DFT code", "known_error": "In our tests on 61 crystals, our DFT code and VASP agreed within 0.05 eV on a centre and 1 point on a share nine times in ten, but another choice of orbitals often changes a share by 10 to 60% of itself, and typically moves a centre by 0.1 eV, or by 0.3 for an early metal's d and 0.7 for a metal's p."}, "notes": ["Our DFT code projects the states on free atoms' orbitals, made orthogonal by Löwdin's method, and our own script averages over energy, so counts and shares are approximate.", "A shell's centre is the mean energy of the middle 80% of its filled states, over all its element's atoms, and its marks are the means around their 10% and 90% points. Its count includes its share of the bonds, so a formally empty shell has one too.", "Energies are from the Fermi level, and states are counted down to −12 eV, or −17 for La 5d, Sn 5s, Sn 5p, Sb 5s and Sb 5p. A shell may have gaps between its marks, so its centre is a mean and needn't be a level. Weight in a distant band can pull a mark far out, and the centre too.", "Densities of states are of both spins, and are converged to about 5%, except beside narrow peaks and in dips. Those at the Fermi level are averaged over about 0.1 eV, so beside a steep edge they take in its tail.", "The rest of the states lies in shells that aren't named, such as most elements' outer s, or in no orbital, as between the atoms. Most metals' empty p shells aren't projected on, so their neighbours' counts and shares take in part of that weight.", "The d shell of La is wide enough to take in part of the neighbours' states, so its weight in the filled states and at the Fermi level can be too high.", "The f shell of La is empty in the free atom, so its count is mixed in from other states, and its weight in the filled states and at the Fermi level depends much on the projection.", "These states are calculated without spin–orbit coupling, which would split Sb 5p and Sn 5p."], "structure": {"origin_choice": 2, "cell": {"a": 4.509, "c": 10.445}, "sites": [["La", "2c", 0.25, 0.25, 0.2478], ["Ni", "2c", 0.25, 0.25, 0.6202], ["Pd", "2a", 0.75, 0.25, 0], ["Sn", "2b", 0.75, 0.25, 0.5], ["Sb", "2c", 0.25, 0.25, 0.8579]], "relaxed_in": "r²SCAN", "starting_structure": "a calculated one from the Open Quantum Materials Database"}, "values": {"filled_shells": {"La 5d": {"electrons_per_atom": 2.2, "centre_eV": -2.48, "lower_mark_eV": null, "upper_mark_eV": -0.4}, "La 4f": {"electrons_per_atom": 0.2, "centre_eV": -1.76, "lower_mark_eV": -4.8, "upper_mark_eV": -0.2}, "Ni 3d": {"electrons_per_atom": 8.9, "centre_eV": -1.98, "lower_mark_eV": -3.1, "upper_mark_eV": -1.1}, "Pd 4d": {"electrons_per_atom": 9.4, "centre_eV": -3.19, "lower_mark_eV": -4.7, "upper_mark_eV": -1.5}, "Sn 5s": {"electrons_per_atom": 1.4, "centre_eV": -7.84, "lower_mark_eV": -10.0, "upper_mark_eV": -3.6}, "Sn 5p": {"electrons_per_atom": 2.8, "centre_eV": -3.2, "lower_mark_eV": null, "upper_mark_eV": -0.9}, "Sb 5s": {"electrons_per_atom": 1.5, "centre_eV": -10.04, "lower_mark_eV": -10.6, "upper_mark_eV": -5.8}, "Sb 5p": {"electrons_per_atom": 3.5, "centre_eV": -3.42, "lower_mark_eV": -5.1, "upper_mark_eV": -0.7}}, "states_at_the_fermi_level_per_eV_per_atom": 0.4, "mean_states_per_eV_per_atom_in_ranges_from_the_fermi_level": {"−1.5 to 0 eV": 0.73, "−0.3 to 0 eV": 0.42, "0 to 0.3 eV": 0.41, "0 to 1.5 eV": 0.35}, "shares_at_the_fermi_level_percent": {"La 5d": 22, "Ni 3d": 20, "Sb 5p": 18, "Pd 4d": 13, "Sn 5p": 12, "La 4f": 5, "Sn 5s": 3, "Sb 5s": 1, "the rest": 6}, "states_at_the_fermi_level_per_eV_per_atom_of_its_element": {"La 5d": 0.45, "La 4f": 0.096, "Ni 3d": 0.4, "Pd 4d": 0.25, "Sn 5s": 0.053, "Sn 5p": 0.23, "Sb 5s": 0.027, "Sb 5p": 0.35}}, "ground_state": {"method": "r²SCAN", "program": "our DFT code", "energy_above_hull_meV_per_atom": 9, "magnetic_order": "none"}, "notes_on_the_results": {"notes": ["Part of La 5d lies far down, among the s bands, which pull its lower mark down to −7.4 eV, so that isn't given as a value.", "Part of Sn 5p lies far down, among the s bands, which pull its lower mark down to −7.0 eV, so that isn't given as a value.", "Within 1.5 eV of the Fermi level the density of states, per eV and atom and averaged over about 0.1 eV, is highest (1.04) at −1.00 eV. Within 1.5 eV of the Fermi level it is lowest (0.16) at +1.10 eV."]}, "run_times": {"this_property": ["Our DFT code, r²SCAN single point with density of states (10 atoms, 256 k-points, 1,575-point k-mesh for the density of states): 24 s on 16 vCPUs (AMD EPYC)."]}}